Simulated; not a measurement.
{"formula": "Ca6Co3ScO12", "space_group": "C2", "property": "relaxed structure and formation energy", "method": {"name": "r²SCAN+U (U = 2.3 eV on Co)", "program": "dft", "known_error": "On oxides and halides with a U in our tests, it missed measured formation enthalpies by 0.03 eV per atom and volumes by 1% on average. Its competing phases and elements may have used any of our builds. Put on one zero, their energies agreed within 0.13 meV per atom in nine of ten, but about one magnetic run in fifty ended in another state."}, "notes": ["A learned potential took the relaxation's first steps, and DFT finished it. No distortion of lower symmetry was looked for, except any that an order of spins or orbitals brings, so the crystal may be unstable against one.", "The hull is built from a list of measured and predicted phases of these elements, in the same method. Most of those were relaxed by a learned potential and then loosely by DFT, which in a few left the potential's cell as it was.", "The energies of the metals with a U, and of O₂, F₂ and Cl₂, each have a shift that is fitted to measured formation enthalpies.", "A label such as Ca1 counts that element's sites, in the structure's order.", "The formation energy is relative to fcc Ca, Co's fitted energy, hcp Sc (ferromagnetic in r²SCAN, unlike the real metal; the moments lower that metal by about 40 meV per Sc atom) and O₂'s fitted energy.", "Its gap is called direct or indirect in the zone of the magnetic cell, which is twice as large as the crystal's primitive cell and folds its bands.", "In our tests on oxides, the gap in r²SCAN with a U missed measured ones by 0.5 eV on average, and was about as often too wide as too narrow.", "r²SCAN+U can choose the wrong magnetic order, or give one to a crystal that really has none.", "With a U, an order of the d orbitals can distort a crystal far more than it really does."], "caution": "Some of these results are doubtful; see the notes after them.", "values": {"formation_energy_eV_per_atom": -2.682, "energy_above_hull_meV_per_atom": 17, "band_gap_eV": 1.62, "gap_is_direct": false, "least_direct_gap_eV": 1.64, "density_g_per_cm3": 4.35, "volume_Å3_per_atom": 11.35, "magnetic_order": "antiferromagnetic", "kind_of_order_is_decided_in_this_method": false, "net_moment_μB_per_formula_unit": 0.0, "dimensions_of_bonding": 3, "is_polar": true, "nearest_neighbours_Å": {"Co–O": 1.9, "Sc–O": 2.1, "Ca–O": 2.32}, "neighbours": {"Ca1, Ca2, Ca3 and Ca4": "8 O at 2.32 to 2.59 Å", "Co1": "6 O (2 at 2.03, 2 at 2.04 and 2 at 2.12 Å) [distorted CoO₆ trigonal prism]", "Co2": "6 O (1 at 1.90, 2 at 1.91 and 3 at 1.93 Å) [CoO₆ octahedron, angles 85 to 94°]", "Sc": "6 O (4 at 2.10 and 2 at 2.11 Å) [distorted ScO₆ trigonal prism]", "O1, O4 and O6": "1 Co at 1.93 Å, 1 Sc at 2.10 to 2.11 Å and 4 Ca at 2.34 to 2.59 Å", "O2, O3 and O5": "2 Co at 1.90 to 2.12 Å and 4 Ca at 2.32 to 2.57 Å"}, "shortest_distances_of_other_pairs_Å": {"Co–Co": 2.6, "Co–Sc": 2.63, "Ca–Co": 2.98, "Ca–Ca": 3.33, "Ca–Sc": 3.36}, "lowest_mixture_of_other_formulas": [{"formula": "Ca3CoScO6", "space_group": "R-3c", "share_of_atoms": 0.5, "formation_energy_eV_per_atom": -3.005, "structure_is_from": "the Materials Project"}, {"formula": "CaCo2O4", "space_group": "Pmmn", "share_of_atoms": 0.318, "formation_energy_eV_per_atom": -1.879, "structure_is_from": "the Materials Project"}, {"formula": "CaO", "space_group": "Fm-3m", "share_of_atoms": 0.182, "formation_energy_eV_per_atom": -3.293, "structure_is_from": "the Materials Project"}], "energy_above_that_mixture_meV_per_atom": 17}, "structure": {"cell": {"a": 8.721, "b": 9.086, "c": 6.317, "beta": 93.45}, "sites": [["Ca", "2a", 0, 0, 0], ["Ca", "2b", 0, 0.7608, 0.5], ["Ca", "4c", 0.1817, 0.4484, 0.6335], ["Ca", "4c", 0.1831, 0.3184, 0.1308], ["Co", "2a", 0, 0.6377, 0], ["Co", "4c", 0.2482, 0.6312, 0.2496], ["Sc", "2b", 0, 0.1312, 0.5], ["O", "4c", 0.0611, 0.2318, 0.7944], ["O", "4c", 0.0612, 0.5308, 0.2919], ["O", "4c", 0.1239, 0.7959, 0.1597], ["O", "4c", 0.1262, 0.9646, 0.6631], ["O", "4c", 0.2194, 0.5678, 0.9614], ["O", "4c", 0.2271, 0.1971, 0.4596]], "relaxed_in": "r²SCAN+U (U = 2.3 eV on Co)", "before_relaxation": {"source": "a calculated one from the Materials Project", "space_group": "R32", "cell": {"a": 9.339, "c": 10.624}, "sites": [["Ca", "9d", 0.6346, 0, 0], ["Ca", "9e", 0.368, 0, 0.5], ["Co", "3a", 0, 0, 0], ["Co", "6c", 0, 0, 0.2491], ["Sc", "3b", 0, 0, 0.5], ["O", "18f", 0.0233, 0.8446, 0.1323], ["O", "18f", 0.0246, 0.182, 0.6353]]}}, "notes_on_the_results": {"notes": ["In a separate calculation of its elastic constants at 0 K, a strain lowered the structure's energy, so it came out mechanically unstable. These values are for it undistorted.", "The crystal's relaxation began in space group R32 with 22 atoms in the primitive cell, and didn't keep that symmetry.", "Through their 8 O, Ca1 and Ca3 each share faces with 4 Ca and 2 Co, edges with 4 Ca, 1 Co and 2 Sc, and corners with 4 Ca and 4 Co. Through their 8 O, Ca2 and Ca4 each share faces with 4 Ca and 2 Co, edges with 4 Ca, 2 Co and 1 Sc, and corners with 4 Ca, 2 Co and 2 Sc. Through its 6 O, Co1 shares faces with 2 Co, edges with 9 Ca, and corners with 6 Ca. Through its 6 O, Co2 shares faces with 6 Ca, 1 Co and 1 Sc, and corners with 6 Ca. Through its 6 O, Sc shares faces with 2 Co, edges with 9 Ca, and corners with 6 Ca.", "No other structure of this formula was found to lie lower.", "Occupations of the d shells' natural orbitals, out of 1 for each spin, with U = 2.3 eV on Co: Co1, majority 1.00 × 5 and minority 0.99, 0.39, 0.36, 0.12 × 2; Co2, majority 0.99 × 3, 0.35, 0.34 and minority 0.99 × 2, 0.97, 0.36 × 2.", "The electrons with a U may settle in several states, and this is the lowest that a search found in this cell. The orbitals with a U have less symmetry than the starting structure, and the atoms were free to follow."]}, "run_times": {"relaxation_and_ground_state": ["The learned potential PET-OMat, first guess at the structure, which DFT may not use (22 atoms): 9 s on 4 vCPUs (AMD EPYC).", "r²SCAN+U single point, 25 runs: from 15 s (22 atoms, 30 k-points, light settings) to 5.7 min (44 atoms, 48 k-points, spin-polarised, light settings) on 4 vCPUs, summing to 41 min.", "r²SCAN+U single point, 6 runs (spin-polarised): from 15 s (22 atoms, 36 k-points) to 62 s (44 atoms, 48 k-points, light settings) on 16 vCPUs (AMD EPYC), summing to 2.5 min.", "r²SCAN+U search for the lowest filling of the orbitals, 4 runs (spin-polarised, light settings): from 78 s (44 atoms, 6 k-points) to 8.0 min (22 atoms, 12 k-points) on 4 vCPUs, summing to 22 min.", "r²SCAN+U relaxation, 3 runs (22 atoms, spin-polarised): from 55 s (36 k-points, 5 steps) to 60 s (54 k-points, 6 steps) on 4 vCPUs, summing to 2.9 min.", "r²SCAN+U relaxation, 2 runs (22 atoms, spin-polarised, 2 steps): 38 s (144 k-points) and 54 s (150 k-points) on 16 vCPUs (AMD EPYC).", "r²SCAN+U single point with band energies, 2 runs (44 atoms, 72 k-points, spin-polarised): 1.8 min (bands at 39 k-points) and 1.9 min (bands at 56 k-points) on 16 vCPUs (AMD EPYC).", "Together these used 6.4 vCPU-hours."]}}